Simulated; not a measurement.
{"formula": "TaNb2W5", "space_group": "I4/mmm", "property": "optical response and colour of a metal", "method": {"name": "r²SCAN", "program": "dft", "known_error": "In our tests on 21 metals, its reflectance near 633 nm missed the measured one by 4 percentage points in the median, but by 19 to 28 in copper, TiN and AuAl₂, and in an earlier test by 38 in VN."}, "notes": ["The spectrum is that of independent particles, without local fields or spin–orbit coupling. The free electrons' damping isn't calculated, but taken as 0.1 eV. The transitions between bands are smeared by 0.1 eV, and their lifetimes, which would smooth peaks and dips, are left out.", "A reflectance is a flat surface's at normal incidence, and the colour is that of its mirror reflection in daylight. They and ε are means over polarisations. The film is free-standing and has that mean ε, and the sunlight is AM1.5G. The sphere is far smaller than the wavelength, and a value for a range is a mean over photon energy.", "The lowest plasmon is taken as the first energy at which ε₁ rises through zero with an ε₂ under 2, or under 5 if that zero is sharp. The strongest peak of energy loss can lie far higher. Over 8 eV ε₁ often grazes zero, so the plasmon can be many eV wide, and another zero could have counted. Its energy hasn't been tested against measurement."], "values": {"unscreened_plasma_energy_of_free_electrons_eV": 7.27, "least_unscreened_plasma_energy_over_polarisations_eV": 6.99, "polarisation_of_plasmon_and_onset": "none, as they are those of the mean ε", "lowest_plasmon_eV": 15.02, "interband_onset_eV": null, "reflectance_percent": {"450 nm": 52, "550 nm": 52, "633 nm": 59, "650 nm": 61}, "permittivity_at_633_nm": {"ε1": -5.3, "ε2": 20}, "interband_ε2": {"0.5 eV": 47, "0.75 eV": 31, "1 eV": 26, "1.25 eV": 28, "1.5 eV": 28, "2 eV": 19, "3 eV": 20, "5 eV": 24}, "plasmonic_quality_−ε1/ε2_at_633_nm": 0.27, "colour_CIELAB": {"L*": 78, "a*": 3, "b*": 1, "C*": 3}, "sunlight_absorbed_by_an_opaque_piece_percent": 35, "daylight_through_a_10_nm_film_percent": 22, "width_of_hyperbolic_range_eV": 0.0, "absorption_of_a_small_sphere_in_water_um2_per_um3": {"400 to 700 nm": 12, "700 to 1350 nm": 4.2}, "mean_interband_ε2_from_800_to_2500_nm": 30}, "structure": {"cell": {"a": 4.541, "c": 12.842}, "sites": [["Ta", "2a", 0, 0, 0], ["Nb", "4e", 0, 0, 0.2493], ["W", "2b", 0, 0, 0.5], ["W", "8g", 0, 0.5, 0.1237]], "relaxed_in": "r²SCAN", "starting_structure": "a calculated one from the Alexandria database"}, "ground_state": {"method": "r²SCAN", "program": "dft", "energy_above_hull_meV_per_atom": 18, "magnetic_order": "none"}, "notes_on_the_results": {"notes": ["The free electrons' plasma energy is 7.27 eV (7.4 across c and 7.0 along c). The mean ε₁ first rises through zero at 2.16 eV, but with an ε₂ of 19 that is too damped to count as a plasmon. The lowest zero that is sharp, or has little loss, is the plasmon at 15.02 eV.", "Up to 8 eV, the mean ε₂ of the transitions between bands has a local peak of 25 at 5.1 eV. It is already over 1 at 0.3 eV, the lowest energy that is looked at, so no onset is given. A clear window, in which it stays under 1 just above the plasmon, is looked for only where the plasmon lies under 5 eV.", "Between 0.5 and 5 eV, a small sphere of it in water absorbs with its most prominent peak at 3.88 eV, where its cross-section for each volume is 27 μm² per μm³ and ε is 1.4 + 14i for the polarisation that absorbs most. The sphere's plasmon needs ε₁ near −3.5 and a small ε₂.", "From 5.01 eV to 5.10 eV, ε₁ is negative for one polarisation and positive for another. But to count as hyperbolic it has to be larger in size than ε₂ in both, and no such range is 0.05 eV wide. Within that stretch it comes nearest at 5.04 eV, where ε is 1.7 + 24i across c and −1.6 + 25i along c."]}, "run_times": {"this_property": ["r²SCAN single point with independent-particle optics (8 atoms, 512 k-points, 136 bands, k·p interpolation between the k-points): 1.9 min on 4 vCPUs (AMD EPYC)."]}}